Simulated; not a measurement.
{"formula": "BaRhAuSb2", "space_group": "P4/nmm", "property": "relaxed structure and formation energy", "method": {"name": "r²SCAN+rVV10", "program": "dft"}, "notes": ["A learned potential took the relaxation's first steps, and DFT finished it. No distortion of lower symmetry was looked for, except any that an order of spins or orbitals brings, so the crystal may be unstable against one.", "The values with spin–orbit coupling rest on a further run, with no atom moved. All the others leave it out.", "The hull is built from a list of measured and predicted phases of these elements, in the same method. Most of those were relaxed by a learned potential and then loosely by DFT, which in a few left the potential's cell as it was.", "In our tests the cohesive energies of 22 transition metals missed by 0.4 eV per atom on average, and a compound carries its elements' errors in proportion.", "The states at the Fermi level are averaged over about 0.1 eV.", "A label such as Sb1 counts that element's sites, in the structure's order.", "The formation energy is relative to bcc Ba, fcc Rh, fcc Au and rhombohedral Sb.", "Our list of phases has no other structure of this formula, so none was compared."], "structure": {"origin_choice": 2, "cell": {"a": 4.777, "c": 10.644}, "sites": [["Ba", "2c", 0.25, 0.25, 0.2466], ["Rh", "2c", 0.25, 0.25, 0.6085], ["Au", "2a", 0.75, 0.25, 0], ["Sb", "2b", 0.75, 0.25, 0.5], ["Sb", "2c", 0.25, 0.25, 0.8544]], "relaxed_in": "r²SCAN+rVV10", "before_relaxation": {"source": "a calculated one from the Open Quantum Materials Database", "space_group": "P2_1/m", "cell": {"a": 4.829, "b": 4.819, "c": 10.797, "beta": 90.5}, "sites": [["Ba", "2e", 0.2441, 0.25, 0.248], ["Rh", "2e", 0.2517, 0.25, 0.6091], ["Au", "2e", 0.7704, 0.25, 0], ["Sb", "2e", 0.2658, 0.25, 0.8538], ["Sb", "2e", 0.75, 0.25, 0.5001]]}}, "values": {"formation_energy_eV_per_atom": -0.78, "energy_above_hull_meV_per_atom": 71, "cohesive_energy_eV_per_atom": 4.27, "band_gap_eV": 0.0, "states_at_fermi_level_per_eV_per_atom": 0.41, "unenhanced_sommerfeld_coefficient_mJ_per_K2_per_mol_of_atoms": 0.96, "density_g_per_cm3": 9.31, "volume_Å3_per_atom": 24.29, "magnetic_order": "none", "formation_energy_with_spin_orbit_eV_per_atom": -0.775, "band_gap_with_spin_orbit_eV": 0.0, "states_at_fermi_level_with_spin_orbit_per_eV_per_atom": 0.4, "dimensions_of_bonding": 3, "is_polar": false, "nearest_neighbours_Å": {"Rh–Sb": 2.62, "Au–Sb": 2.85, "Ba–Sb": 3.54}, "neighbours": {"Ba": "8 Sb (4 at 3.54 and 4 at 3.60 Å), 4 Au at 3.55 Å and 5 Rh (4 at 3.71 and 1 at 3.85 Å) [1 more Sb at 4.17 Å]", "Rh": "5 Sb (1 at 2.62 and 4 at 2.65 Å) and 5 Ba (4 at 3.71 and 1 at 3.85 Å)", "Au": "4 Sb at 2.85 Å, 4 Au at 3.38 Å and 4 Ba at 3.55 Å", "Sb1": "4 Rh at 2.65 Å, 4 Sb at 3.38 Å and 4 Ba at 3.60 Å", "Sb2": "1 Rh at 2.62 Å, 4 Au at 2.85 Å and 4 Ba at 3.54 Å [1 more Ba at 4.17 Å]"}, "lowest_mixture_of_other_formulas": [{"formula": "BaAuSb", "space_group": "P6_3/mmc", "share_of_atoms": 0.6, "formation_energy_eV_per_atom": -1.061, "structure_is_from": "the Materials Project"}, {"formula": "RhSb", "space_group": "Pnma", "share_of_atoms": 0.4, "formation_energy_eV_per_atom": -0.535, "structure_is_from": "the Materials Project"}], "energy_above_that_mixture_meV_per_atom": 71}, "notes_on_the_results": {"notes": ["The crystal's relaxation began in space group P2_1/m with 10 atoms in the primitive cell, and ended within 0.03 Å of the higher symmetry of space group P4/nmm.", "No lower state came from starting with parallel or opposed spins."], "on_the_method": {"known_error": "On compounds with a large volume per atom in our tests, it missed measured formation enthalpies by 0.06 eV per atom and volumes by 1.7% on average. Its competing phases and elements may have used any of our builds. Put on one zero, their energies agreed within 0.13 meV per atom in nine of ten, but about one magnetic run in fifty ended in another state."}}, "run_times": {"relaxation_and_ground_state": ["The learned potential PET-MAD, first guess at the structure, which DFT may not use (10 atoms): 14 s on 4 vCPUs (Intel Xeon).", "r²SCAN+rVV10 single point, 2 runs (10 atoms): 19 s (128 k-points, light settings) and 35 s (40 k-points, spin-polarised) on 4 vCPUs (Intel Xeon).", "r²SCAN+rVV10 single point, 8 runs (spin-polarised, light settings): from 13 s (10 atoms, 128 k-points) to 58 s (20 atoms, 64 k-points) on 16 vCPUs (Intel Xeon), summing to 4.4 min.", "r²SCAN+rVV10 relaxation, 2 runs (10 atoms): 32 s (168 k-points, 8 steps) and 49 s (384 k-points, 5 steps) on 16 vCPUs (Intel Xeon).", "r²SCAN+rVV10 single point with band energies (10 atoms, 196 k-points, bands at 282 k-points): 23 s on 16 vCPUs (Intel Xeon).", "r²SCAN+rVV10 single point with density of states (10 atoms, 72 k-points, 576-point k-mesh for the density of states): 18 s on 16 vCPUs (Intel Xeon).", "r²SCAN+rVV10+SOC single point with density of states (10 atoms, 72 k-points, 576-point k-mesh for the density of states): 55 s on 16 vCPUs (Intel Xeon).", "Together these used 2.0 vCPU-hours."]}}